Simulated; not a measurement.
{"formula": "Li2Mn2N3", "space_group": "C2/m", "property": "relaxed structure and formation energy", "method": {"name": "r²SCAN", "program": "dft", "known_error": "On magnetic metals in our tests, it missed measured formation enthalpies by 0.08 eV per atom and volumes by 2% on average. Its competing phases and elements may have used any of our builds. Put on one zero, their energies agreed within 0.13 meV per atom in nine of ten, but about one magnetic run in fifty ended in another state."}, "notes": ["A learned potential took the relaxation's first steps, and DFT finished it. No distortion of lower symmetry was looked for, except any that an order of spins or orbitals brings, so the crystal may be unstable against one.", "The hull is built from a list of measured and predicted phases of these elements, in the same method. Most of those were relaxed by a learned potential and then loosely by DFT, which in a few left the potential's cell as it was.", "In our tests the cohesive energies of 22 transition metals missed by 0.4 eV per atom on average, and a compound carries its elements' errors in proportion.", "The states at the Fermi level are averaged over about 0.1 eV.", "A label such as N1 counts that element's sites, in the structure's order.", "The formation energy is relative to bcc Li, antiferromagnetic δ-Mn (lower in r²SCAN than its usual form) and N₂ molecules.", "r²SCAN can give a metal moments that are too large, or that the real one lacks, and can choose the wrong order."], "caution": "Some of these results are doubtful; see the notes after them.", "structure": {"cell": {"a": 10.035, "b": 3.035, "c": 5.283, "beta": 113.74}, "sites": [["Li", "4i", 0.3827, 0, 0.1314], ["Mn", "4i", 0.1631, 0, 0.3076], ["N", "2a", 0, 0, 0], ["N", "4i", 0.2304, 0, 0.7052]], "relaxed_in": "r²SCAN", "before_relaxation": {"source": "a calculated one, made by putting other elements into a structure from the Materials Project or the Crystallography Open Database and relaxing it with the learned potential PET-OMat", "space_group": "C2/m", "cell": {"a": 10.187, "b": 2.967, "c": 5.376, "beta": 118.74}, "sites": [["Li", "4i", 0.3891, 0, 0.1496], ["Mn", "4i", 0.1736, 0, 0.3101], ["N", "2a", 0, 0, 0], ["N", "4i", 0.2178, 0, 0.6957]]}}, "values": {"formation_energy_eV_per_atom": -0.544, "energy_above_hull_meV_per_atom": 79, "cohesive_energy_eV_per_atom": 3.97, "band_gap_eV": 0.0, "states_at_fermi_level_per_eV_per_atom": 0.18, "unenhanced_sommerfeld_coefficient_mJ_per_K2_per_mol_of_atoms": 0.41, "density_g_per_cm3": 3.74, "volume_Å3_per_atom": 10.52, "magnetic_order": "antiferromagnetic", "kind_of_order_is_decided_in_this_method": true, "net_moment_μB_per_formula_unit": 0.0, "dimensions_of_bonding": 3, "is_polar": false, "nearest_neighbours_Å": {"Mn–N": 1.78, "Li–N": 2.15}, "neighbours": {"Li": "5 N (1 at 2.15, 2 at 2.20 and 2 at 2.26 Å) [LiN₅ square pyramid]", "Mn": "4 N (1 at 1.78, 2 at 1.87 and 1 at 1.93 Å), 4 Mn (2 at 2.57 and 2 at 3.04 Å) and 5 Li (2 at 2.65, 1 at 2.72 and 2 at 3.00 Å)", "N1": "2 Mn at 1.78 Å (180° apart) and 4 Li at 2.20 Å", "N2": "3 Mn (2 at 1.87 and 1 at 1.93 Å) and 3 Li (1 at 2.15 and 2 at 2.26 Å)"}, "shortest_distances_of_other_pairs_Å": {"Li–Li": 2.89}, "lowest_mixture_of_other_formulas": [{"formula": "Li2MnN2", "space_group": "P-3m1", "share_of_atoms": 0.714, "formation_energy_eV_per_atom": -0.636, "structure_is_from": "the Materials Project"}, {"formula": "MnN", "space_group": "Fm-3m", "share_of_atoms": 0.286, "formation_energy_eV_per_atom": -0.587, "structure_is_from": "the Materials Project"}], "energy_above_that_mixture_meV_per_atom": 79}, "notes_on_the_results": {"notes": ["Through its 5 N, Li shares edges with 5 Li and 3 Mn, and corners with 2 Li (Li–N–Li 180°) and 7 Mn. Through its 4 N, Mn shares edges with 3 Li and 2 Mn, and corners with 7 Li and 3 Mn (Mn–N–Mn 108 to 180°).", "Another structure of this formula, one from Alexandria in space group C2/m too but with its atoms arranged differently, lies 73 meV per atom below the crystal. That structure has a formation energy of −0.617 eV per atom and 9.9 Å³ per atom, and is listed with 7 atoms in its primitive cell. On its own mesh of k-points, that structure's gap is 0.2 eV in r²SCAN (a full calculation may find another magnetic order, and a gap that differs by about 1 eV).", "Without a U, r²SCAN may turn an insulating nitride with moments into a metal: in our tests HSE06 opened a gap of over 0.3 eV in 12 of 40 such metals."]}, "run_times": {"relaxation_and_ground_state": ["The learned potential PET-OMat, first guess at the structure, which DFT may not use (7 atoms): 10 s on 4 vCPUs (AMD EPYC).", "r²SCAN single point, 18 runs: from 5 s (7 atoms, 135 k-points, spin-polarised) to 81 s (14 atoms, 735 k-points, spin-polarised) on 4 vCPUs, summing to 9.0 min.", "r²SCAN single point, 22 runs (spin-polarised): from 4 s (7 atoms, 560 k-points, light settings) to 36 s (14 atoms, 384 k-points, light settings) on 16 vCPUs, summing to 3.5 min.", "r²SCAN single point, 2 runs (14 atoms, 384 k-points, spin-polarised, light settings): 3 s each on one H100 GPU.", "r²SCAN relaxation, 3 runs (7 atoms, spin-polarised): from 16 s (560 k-points, 8 steps) to 26 s (1,296 k-points, 6 steps) on 16 vCPUs (AMD EPYC), summing to 63 s.", "r²SCAN relaxation, 8 runs (spin-polarised): from 31 s (7 atoms, 525 k-points, 9 steps) to 87 s (14 atoms, 320 k-points, 8 steps) on 4 vCPUs, summing to 7.9 min.", "r²SCAN relaxation, 4 runs (spin-polarised): from 3 s (7 atoms, 525 k-points, 3 steps) to 5 s (7 atoms, 1,296 k-points, 6 steps) on one H100 GPU, summing to 16 s.", "r²SCAN single point with band energies (7 atoms, 1,280 k-points, bands at 811 k-points, spin-polarised): 99 s on 4 vCPUs (Intel Xeon 6975P-C).", "Together these used 2.4 vCPU-hours and 22 s of an H100."]}}